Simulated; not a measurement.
{"material": "amorphous As₄₀Se₆₀", "family": "infrared chalcogenide glasses", "design": {"base": "Se", "second": "As", "second_percent": 40, "third": null, "third_percent": 0, "fourth": null, "fourth_percent": 0}, "nominal_atomic_percent": {"As": 40.0, "Se": 60.0}, "method": "A learned potential (a NEP) cooled 6 melts of about 100 atoms (starting temperature 1200 K) at 0.7 K/ps, under 0.3 GPa, and another, PET-MAD, annealed them. r²SCAN+rVV10 then relaxed each glass's atoms and volume at 0 K. The melts were cooled under a load, which was chosen to bring six trial glasses near their measured densities. So fast a quench leaves more disorder than a real glass has, and the composition may really crystallise or unmix. The cells were relaxed in r²SCAN+rVV10 at one k-point, without spin, first by VASP and then more tightly by our DFT code, which moved a cell's atoms by up to 0.53 Å. The density, the neighbours, the spectrum and HSE06's levels are our DFT code's, of the cells as it left them. The moduli, the formation energy and any dielectric constant are VASP's, of the cells as VASP had left them. A cell counts as relaxed if no force is over 0.15 eV/Å. A learned potential proposes how the ions follow a strain or a field, and directions in which it slides are pinned. That can leave one cell's modulus a fifth too high. The moduli are Voigt's averages, an upper bound. Neighbours are counted within 0.4 Å of the sum of their covalent radii but not across four-membered rings, and their means are over the atoms. The mean bond length averages each kind of bond's median. The formation energy is from the elements' crystals and molecules, whose runs had their own cutoff and k-meshes, with no correction. The electrons' responses are plain r²SCAN's. The spectrum is our DFT code's, of independent electrons on a 2×2×2 mesh, with the empty bands raised by HSE06's shift. Tauc's line is fitted where α is 100,000 to 400,000 per cm. The index is at 1550 nm, from that spectrum alone. The index leaves out the defects' absorption, below the Tauc gap or under 0.25 eV in r²SCAN. From that cut up to the foot of the range of Tauc's fit, or to 0.2 eV above the cut if that is higher, ε₂ is capped by a curve of Tauc's form, (1 − cut/E)², which is scaled to meet the spectrum there, so that ε₂ falls to zero with no step. That shape is a choice. The index's standard error holds the cut and the cap still. A nearly gapless cell's index can be a fifth from the others'. The gap between a cell's HSE06 levels is left out where its gap at Γ in r²SCAN+rVV10 is under 0.25 eV, as such a cell may have a lower state with spin. In plain r²SCAN the mean gap of the cells whose HSE06 gaps are given is 0.93 eV at Γ, but 0.81 eV on the spectrum's mesh, so a gap at Γ can overstate a cell's band gap.", "check_against_measurements": {"summary": "Against measurements on chalcogenide films and glasses, this method's mean error, and its root-mean-square error in a change, were: density 3% low and 4% (32 cases, and 1 with no value); Young's modulus 14% low and 20% (32 cases); index 7% high and 11% (18 cases); dielectric constant κ 4% high and 24% (8 cases, and 2 with no value); Tauc gap 22% low and 29% (27 cases). Over amorphous materials of all sorts, they were 1% high and 2% for 50 bond lengths, and 1% high and 13% for 53 coordination numbers. Between like materials the Tauc gap did no better than predicting no change. There were too few cases to judge dielectric constant κ. No formation energy or thermal conductivity was compared. The check didn't have the cap on the spectrum, or our DFT code's relaxation, spectra and levels, so the errors with those are untested.", "properties": {"density": {"bar": "met", "least_change_taken_as_resolved": "10%"}, "Young's modulus": {"bar": "missed, with an error in a change of 20%, against a bar of 13% and 44% for predicting no change", "least_change_taken_as_resolved": "22%"}, "refractive index": {"bar": "missed, with an error in a change of 11%, against a bar of 3.5% and 22% for predicting no change", "least_change_taken_as_resolved": "13%"}, "mean bond length": {"bar": "missed, with an error in a change of 2.7% among films, against a bar of 2% and 22% for predicting no change", "least_change_taken_as_resolved": "4%"}, "mean coordination number": {"bar": "missed, with an error in a change of 13% (15% among films), against a bar of 10% and 69% for predicting no change", "least_change_taken_as_resolved": "17%"}}, "failed": {"Tauc gap, between like materials": "an error in a change of 29%, against a bar of 9% and 24% for predicting no change"}}, "density_g_per_cm3": {"mean": 4.393, "standard_error": 0.023, "cells": 6}, "youngs_modulus_gpa": null, "refractive_index": {"mean": 2.822, "standard_error": 0.015, "cells": 6}, "static_dielectric_constant": {"mean": 10.766, "standard_error": 0.511, "cells": 3}, "tauc_gap_ev": {"mean": 1.568, "standard_error": 0.03, "cells": 6}, "mean_coordination": {"mean": 2.4, "standard_error": 0.005, "cells": 6}, "mean_bond_length_angstrom": {"mean": 2.424, "standard_error": 0.001, "cells": 6}, "formation_energy_ev_per_atom": {"mean": -0.033, "standard_error": 0.002, "cells": 6}, "reuss_lower_bound_on_youngs_modulus_gpa": null, "neighbours": {"As": {"As": {"number": 0.25, "median_distance_angstrom": 2.495}, "Se": {"number": 2.767, "median_distance_angstrom": 2.423}}, "Se": {"As": {"number": 1.844, "median_distance_angstrom": 2.423}, "Se": {"number": 0.144, "median_distance_angstrom": 2.353}}}, "spectrum": {"note": "Near and below the gap it includes the defect states that so fast a quench leaves. There one cell's transition can dominate, and so coarse a mesh can exaggerate it. Points that those lowest transitions dominate are left out.", "photon_energy_ev": [1.1, 1.6, 2.1, 2.6, 3.1, 3.6, 4.1, 4.6], "epsilon_2": [0.534, 0.772, 2.016, 5.276, 7.888, 9.28, 9.835, 9.817]}, "each_cells_hse06_gap_between_levels_at_gamma_ev": [1.329, null, 1.976, 1.457, 0.989, 1.004], "hse06_shift_of_the_spectrum_ev": 0.477, "each_cells_refractive_index": [2.795, 2.816, 2.767, 2.861, 2.826, 2.865], "notes_on_the_results": {"why_null": "Values of youngs_modulus_gpa and reuss_lower_bound_on_youngs_modulus_gpa that aren't known to be sound are left out.", "remarks": ["Cell 2 gave no response to a field. As VASP had left it, its gap in r²SCAN is under 0.25 eV, which is too narrow for a finite field.", "HSE06's highest filled and lowest empty levels at Γ may be a defect's.", "HSE06's shift is how much further apart it puts the six levels on each side of the gap, on average, than r²SCAN does.", "Tauc's line is fitted to the cells' mean r²SCAN spectrum of independent electrons, raised by HSE06's shift, where α is 100,000 to 400,000 cm⁻¹.", "The cells that have a spectrum have a mean density of 4.393 g/cm³.", "The index depends on the place and the shape of its cut. With a linear ramp from 0.2 eV below the cut to 0.2 eV above it, in place of the cap, it would be 2.838."]}, "run_times": ["melt and quench on a learned NEP in LAMMPS, and an anneal on PET-MAD-S 1.6, 6 runs (100 atoms): 1,158 to 1,281 s each on 4 vCPUs (AMD EPYC).", "r²SCAN+rVV10 relaxation in our DFT code, 6 runs (100 atoms): 86 to 178 s each on 8 vCPUs (AMD EPYC, Intel Xeon).", "r²SCAN optical spectrum and HSE06 levels in our DFT code, 6 runs (100 atoms): 147 to 213 s each on 16 vCPUs (AMD EPYC, Intel Xeon)."]}